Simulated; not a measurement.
{"formula": "Tl2CoNp3O12", "space_group": "P-1", "property": "orbital make-up of the electronic states", "method": {"name": "r²SCAN+U (U = 2.3 eV on Co and 1 eV on Np), with Löwdin's projections of the states", "program": "dft", "known_error": "We haven't tested it with a U on an f shell, and without a U another choice of orbitals often changes a share by 10 to 60% of itself, and typically moves a centre by 0.1 eV, or by 0.3 for an early metal's d and 0.7 for a metal's p."}, "notes": ["The DFT code projects the states on free atoms' orbitals, made orthogonal by Löwdin's method, and our own script averages over energy, so counts and shares are approximate.", "A shell's centre is the mean energy of the middle 80% of its filled states, over all its element's atoms, and its marks are the means around their 10% and 90% points. Its count includes its share of the bonds, so a formally empty shell has one too.", "What a shell has below the lowest energy that is counted, as in the 2s bands of N, O and F, is left out, so its count can be short.", "Energies are from the valence-band top, and states are counted down to −12 eV, or −17 for Tl 6s. A shell may have gaps between its marks, so its centre is a mean and needn't be a level. Weight in a distant band can pull a mark far out, and the centre too.", "The U lowers the filled states of the shell that it acts on and raises the empty ones, so these figures depend on its size.", "In reality the 5f states of Np are much changed by spin–orbit coupling and by correlation, which are left out, so their figures are only a rough guide.", "The shares of the highest filled and the lowest empty state are means over any states that are degenerate with them. Those within 0.3 eV can differ, since a flatter band nearby can outweigh that state.", "The rest of the states lies in shells that aren't named, such as most elements' outer s, or in no orbital, as between the atoms. Most metals' empty p shells aren't projected on, so their neighbours' counts and shares take in part of that weight.", "The d shell of Np is wide enough to take in part of the neighbours' states, so its weight in the filled states can be too high.", "These states are calculated without spin–orbit coupling, which would split Tl 6p.", "The remaining notes are on the crystal's structure and ground state.", "The ground state's moments on neptunium are the spins alone, without the orbital moments that spin–orbit coupling brings. The real moments on neptunium, and their order, may be quite different, or they may vanish.", "In our tests on oxides, the gap in r²SCAN with a U missed measured ones by 0.5 eV on average, and was about as often too wide as too narrow.", "With spin–orbit coupling a gap in r²SCAN+U is usually too narrow, so it needn't be nearer the real one than the gap without.", "r²SCAN+U can choose the wrong magnetic order, or give one to a crystal that really has none.", "With a U, an order of the d orbitals can distort a crystal far more than it really does."], "caution": "The crystal's structure or ground state is in some doubt; see the notes after the results.", "values": {"filled_shells": {"Tl 6s": {"electrons_per_atom": 1.9, "centre_eV": -3.16, "lower_mark_eV": -4.9, "upper_mark_eV": -1.3}, "Tl 6p": {"electrons_per_atom": 0.4, "centre_eV": -2.65, "lower_mark_eV": -4.5, "upper_mark_eV": -0.8}, "Co 3d": {"electrons_per_atom": 6.7, "centre_eV": -4.73, "lower_mark_eV": -6.6, "upper_mark_eV": -1.4}, "Np 6d": {"electrons_per_atom": 1.7, "centre_eV": -3.59, "lower_mark_eV": -4.9, "upper_mark_eV": -2.0}, "Np 5f": {"electrons_per_atom": 3.6, "centre_eV": -1.8, "lower_mark_eV": -3.5, "upper_mark_eV": -0.4}, "O 2p": {"electrons_per_atom": 4.5, "centre_eV": -2.47, "lower_mark_eV": -4.5, "upper_mark_eV": -0.7}}, "shares_within_0.3_eV_of_the_valence_band_top_percent": {"Np 5f": 44, "O 2p": 44, "Co 3d": 5, "Tl 6s": 2, "Tl 6p": 1, "Np 6d": 1, "the rest": 4}, "shares_within_0.3_eV_of_the_conduction_band_bottom_percent": {"Np 5f": 68, "Co 3d": 25, "O 2p": 5}, "shares_of_the_highest_filled_state_percent": {"O 2p": 66, "Np 5f": 17, "Tl 6s": 6, "Tl 6p": 2, "the rest": 9}, "shares_of_the_lowest_empty_state_percent": {"Np 5f": 99}, "other_spins_edge_below_the_valence_band_top_eV": 0.09, "other_spins_edge_above_the_conduction_band_bottom_eV": 0.0, "top_and_bottom_have_opposite_spins": true}, "structure": {"cell": {"a": 7.399, "b": 7.47, "c": 7.48, "alpha": 64.07, "beta": 64.21, "gamma": 63.72}, "sites": [["Tl", "2i", 0.4906, 0.678, 0.7118], ["Co", "1a", 0, 0, 0], ["Np", "1b", 0, 0, 0.5], ["Np", "1c", 0, 0.5, 0], ["Np", "1d", 0.5, 0, 0], ["O", "2i", 0.0551, 0.6887, 0.0559], ["O", "2i", 0.0662, 0.0547, 0.6805], ["O", "2i", 0.0779, 0.7062, 0.6568], ["O", "2i", 0.2842, 0.9349, 0.9496], ["O", "2i", 0.3182, 0.3322, 0.9437], ["O", "2i", 0.3447, 0.9505, 0.2953]], "relaxed_in": "r²SCAN+U (U = 2.3 eV on Co and 1 eV on Np)", "starting_structure": "a calculated one from the Alexandria database"}, "ground_state": {"method": "r²SCAN+U", "program": "dft", "energy_above_hull_meV_per_atom": 108, "magnetic_order": "ferromagnetic", "kind_of_order_is_decided_in_this_method": false}, "notes_on_the_results": {"notes": ["The remaining notes are on the crystal's structure and ground state.", "The crystal's relaxation moved far from the starting structure.", "The crystal's relaxation began in space group R-3m with 18 atoms in the primitive cell, and didn't keep that symmetry.", "The electrons with a U may settle in several states, and this is the lowest that a search found in this cell."]}, "run_times": {"this_property": ["r²SCAN+U single point with density of states (18 atoms, 4×4×4 k-mesh, 9×9×9 k-mesh for the density of states, spin-polarised): 7.5 min on 16 vCPUs (AMD EPYC)."]}}